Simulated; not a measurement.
{"formula": "Li2PdH5", "space_group": "Cmcm", "property": "band gap", "method": {"name": "HSE06, without phonons or spin–orbit coupling", "program": "dft", "known_error": "In our tests HSE06 closed several narrow gaps, of up to 0.3 eV, and an optical one of 0.75 eV. A zero can also be false where the real crystal has a lower symmetry."}, "values": {"band_gap_eV": 0.0}, "structure": {"cell": {"a": 3.705, "b": 9.13, "c": 8.584}, "sites": [["Li", "8f", 0, 0.1518, 0.0815], ["Pd", "4c", 0, 0.819, 0.25], ["H", "4c", 0, 0.3183, 0.25], ["H", "8f", 0, 0.0538, 0.6181], ["H", "8f", 0, 0.3051, 0.6123]], "relaxed_in": "r²SCAN", "starting_structure": "a calculated one from the Alexandria database"}, "ground_state": {"method": "r²SCAN", "program": "dft", "energy_above_hull_meV_per_atom": 51, "band_gap_eV": 0.0, "magnetic_order": "none"}, "run_times": {"this_property": ["HSE06 single point with band energies (16 atoms, 108 k-points, bands at 8 k-points): 16 s on 16 vCPUs (Intel Xeon).", "HSE06 single point (16 atoms, 108 k-points): 15 s on 16 vCPUs (Intel Xeon).", "Together these used 8.3 vCPU-minutes."]}}